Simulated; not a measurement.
{"formula": "Ba2CrTaO6", "space_group": "Fm-3m", "property": "electronic permittivity and Born charges", "method": {"name": "HSE06 perturbation theory, with the ions held, on the structure from r²SCAN+U (U = 1 eV on Cr), in its magnetic order and averaged over that order's domains", "program": "dft", "known_error": "In our tests of HSE06 on 15 magnetic insulators, beside four in which it gave no value or didn't finish, the electronic permittivity was typically 6% from the measured one, and no crystal's mean error was much over 10%, except in two compounds of Eu, whose values were 20 and 51% too high."}, "notes": ["The indices and the reflectance, at normal incidence, hold well below the gap and above the vibrations, and the polarisability is by Clausius and Mossotti's relation.", "Tensors have x along a and y in the plane of a and b, and a Born tensor is that of the atom at its site's listed position, with a row for each direction of the field.", "The structure's stability wasn't tested in HSE06.", "The values leave out spin–orbit coupling.", "The remaining notes are on the crystal's structure and ground state.", "In our tests on oxides, the gap in r²SCAN with a U missed measured ones by 0.5 eV on average, and was about as often too wide as too narrow.", "r²SCAN+U can choose the wrong magnetic order, or give one to a crystal that really has none."], "caution": "The crystal's structure or ground state is in some doubt; see the notes after the results.", "structure": {"cell": {"a": 8.061}, "sites": [["Ba", "8c", 0.25, 0.25, 0.25], ["Cr", "4a", 0, 0, 0], ["Ta", "4b", 0.5, 0.5, 0.5], ["O", "24e", 0.2519, 0, 0]], "relaxed_in": "r²SCAN+U (U = 1 eV on Cr)", "starting_structure": "a calculated one from the Alexandria database"}, "values": {"electronic_permittivity": 4.71, "refractive_index": 2.17, "principal_refractive_indices": [2.171, 2.171, 2.171], "birefringence": 0.0, "reflectance_below_the_gap": 0.136, "electronic_polarisability_Å3_per_formula_unit": 17.3, "electronic_permittivity_tensor": [[4.71, 0, 0], [0, 4.71, 0], [0, 0, 4.71]], "born_charges_e": [{"site": "Ba", "mean": 2.79}, {"site": "Cr", "mean": 4.02}, {"site": "Ta", "mean": 7.08}, {"site": "O", "mean": -2.78, "tensor": [[-4.59, 0, 0], [0, -1.87, 0], [0, 0, -1.87]]}]}, "ground_state": {"method": "r²SCAN+U", "program": "dft", "energy_above_hull_meV_per_atom": 0, "magnetic_order": "antiferromagnetic"}, "notes_on_the_results": {"notes": ["The remaining notes are on the crystal's structure and ground state.", "In rougher runs, whose k-points may differ, another magnetic order lies only 1.8 meV per Cr above the one that is given, and has a gap in r²SCAN+U that is about 0.5 eV wider."]}, "run_times": {"this_property": ["HSE06 single point (20 atoms, 3×3×3 k-mesh, spin-polarised): 17 s on 16 vCPUs (AMD EPYC).", "HSE06 DFPT permittivity and Born charges with their ground state (20 atoms, 3×3×3 k-mesh, further k-points of its own for the field's response, spin-polarised): 2.4 min on 32 vCPUs (AMD EPYC).", "Together these used 82 vCPU-minutes."]}}